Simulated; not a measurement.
{"formula": "Ti3CO3", "space_group": "P2_1/m", "property": "surface energy and work function", "of": {"face": "(1 0 -1)", "termination": "O, with O at 0.14 Å and 3 Ti at 1.28 Å beneath it as cut"}, "method": {"name": "r²SCAN on a slab", "program": "dft", "known_error": "In our r²SCAN tests, work functions were 0.2 eV too low on average and up to 0.7 (37 faces of 16 crystals), and five elements' mean surface energies within 21% of measurement; compounds' are untested."}, "notes": ["The surface stress is rough: in our test on one face of a metal, it went from 0.8 to 1.9 N/m with the mesh and the thickness.", "The cut parts a slightly buckled plane of atoms, and a face that ends in the whole plane can have very different values.", "The cut breaks 20.1 Ti–O (2.04 to 2.16 Å) bonds per nm², for the two new faces together.", "The slab is bare and stoichiometric. A learned potential (PET-OMat) chose its cut and starting positions, from which r²SCAN relaxed it. A reconstruction may have been missed, and no other thickness was tried."], "structure": {"cell": {"a": 6.024, "b": 2.991, "c": 8.278, "beta": 92.73}, "sites": [["Ti", "2e", 0.1118, 0.25, 0.3709], ["Ti", "2e", 0.1538, 0.25, 0.8836], ["Ti", "2e", 0.6292, 0.25, 0.3616], ["C", "2e", 0.1333, 0.25, 0.6322], ["O", "2e", 0.0857, 0.25, 0.1227], ["O", "2e", 0.6258, 0.25, 0.6178], ["O", "2e", 0.642, 0.25, 0.1231]], "relaxed_in": "r²SCAN", "starting_structure": "a calculated one from the Alexandria database", "slab": {"atoms": 42, "thickness_A": 14.9, "surface_cell": {"a": 2.99, "b": 10.0, "gamma": 90.0}}}, "values": {"surface_energy_J_per_m2": 1.55, "work_function_eV": 4.2, "tensile_surface_stress_averaged_over_directions_N_per_m": -0.6, "outer_atoms_move_out_from_slab_middle_A": {"O": -0.15}}, "ground_state": {"method": "r²SCAN", "program": "dft", "energy_above_hull_meV_per_atom": 27, "magnetic_order": "none"}, "run_times": {"this_property": ["The learned potential PET-OMat, first guess at the structure, which DFT may not use (14 atoms): 10 s on 4 vCPUs (AMD EPYC).", "The learned potential PET-OMat, screening and relaxations of candidate slabs, 3 runs (at most 112 atoms): from 40 s (1 face) to 3.0 min (15 faces) on 16 vCPUs, summing to 5.1 min.", "r²SCAN relaxation in a fixed cell, 3 runs (cell with vacuum): from 70 s (28 atoms, 65 k-points, 4 steps) to 4.2 min (42 atoms, 52 k-points, 7 steps) on 16 vCPUs, summing to 6.8 min.", "r²SCAN single point, 6 runs: from 13 s (14 atoms, 1,368 k-points) to 58 s (42 atoms, 114 k-points, cell with vacuum) on 16 vCPUs (AMD EPYC), summing to 3.0 min.", "Together these used 4.0 vCPU-hours.", "These runs were for 3 cuts of its faces together."]}}